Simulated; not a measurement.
{"formula": "UCu4Ag", "space_group": "F-43m", "property": "surface energy and work function", "of": {"face": "(1 1 0)", "terminations": ["2 Cu, with UCu2Ag at 1.26 Å beneath it as cut", "UCu2Ag, with 2 Cu at 1.26 Å beneath it as cut"]}, "method": {"name": "r²SCAN on a slab", "program": "dft", "known_error": "In our r²SCAN tests on four faces of Fe and Ni, work functions were 0.25 to 1.0 eV too low, and Fe's mean surface energy matched measurement; other magnets' are untested."}, "notes": ["The slab was started in the crystal's magnetic order, and no other was tried at the face.", "Its f electrons can settle in other orbitals than the crystal's, which isn't checked directly. In our tests that moved a metal's surface energy by about 0.1 J/m², and made an oxide's far too high.", "The surface stress is rough: in our test on one face of a metal, it went from 0.8 to 1.9 N/m with the mesh and the thickness.", "The moments are sizes, for each element's outermost atoms, however deep those lie. Each is within a sphere whose radius is about 0.4 of its atom's shortest bond, so a change in that bond at the face changes the value by that alone.", "The cut breaks 19.4 Cu–Ag (2.96 Å), 19.4 U–Cu (2.96 Å), 16.6 Cu–Cu (2.50 to 2.55 Å) and 5.5 U–Ag (3.09 Å) bonds per nm², for the two new faces together.", "The slab's two sides differ, so its energy and stress are their means, and any pair of numbers is in the order of the terminations.", "The slab is bare and stoichiometric. A learned potential (PET-OMat) chose its cut and starting positions, from which r²SCAN relaxed it, with its middle held. A reconstruction may have been missed, and no other thickness was tried.", "The values leave out spin–orbit coupling.", "The remaining notes are on the crystal's structure and ground state.", "A partly filled 5f shell has several states in r²SCAN, and a calculation can end in one that is up to 0.1 eV per atom above the lowest, with another gap and another ranking of the magnetic orders. In our tests, r²SCAN's volumes for metals with moments on uranium ran from 4% too small to 7% too large.", "DFT can miss strong correlation in the 5f bands of uranium, so the real states at the Fermi level may be quite different.", "r²SCAN can give a metal moments that are too large, or that the real one lacks, and can choose the wrong order."], "caution": "The crystal's structure or ground state is in some doubt; see the notes after the results.", "values": {"mean_surface_energy_J_per_m2": 1.62, "work_function_eV": [4.34, 3.02], "mean_tensile_surface_stress_averaged_over_directions_N_per_m": 1.1, "outer_atoms_move_out_from_slab_middle_A": [{"Cu": -0.15}, {"Ag": -0.2, "U": 0.06, "Cu": -0.14}], "moment_within_spheres_of_topmost_atoms_μB": [{"U": 2.49}, {"U": 2.7}], "their_moment_within_spheres_in_the_crystal_μB": [{"U": 2.3}, {"U": 2.3}]}, "structure": {"cell": {"a": 7.143}, "sites": [["U", "4a", 0, 0, 0], ["Cu", "16e", 0.6237, 0.6237, 0.6237], ["Ag", "4c", 0.25, 0.25, 0.25]], "relaxed_in": "r²SCAN", "starting_structure": "a calculated one from the Materials Project", "slab": {"atoms": 72, "thickness_A": 15.2, "surface_cell": {"a": 8.75, "b": 8.75, "gamma": 70.5}}}, "ground_state": {"method": "r²SCAN", "program": "dft", "energy_above_hull_meV_per_atom": 0, "magnetic_order": "antiferromagnetic"}, "notes_on_the_results": {"notes": ["Another cut of this face gives 1.62 J/m².", "The remaining notes are on the crystal's structure and ground state.", "The ground state's moments on uranium are the spins alone, without the orbital moments that spin–orbit coupling brings. The real moments on uranium, and their order, may be quite different, and in many such metals they vanish."]}, "run_times": {"this_property": ["The learned potential PET-OMat, first guess at the structure, which DFT may not use (24 atoms): 12 s on 4 vCPUs (Intel Xeon).", "The learned potential PET-OMat, screening and relaxations of candidate slabs, 3 runs (at most 96 atoms): from 54 s (1 face) to 2.0 min (5 faces) on 16 vCPUs (Intel Xeon), summing to 4.0 min.", "r²SCAN relaxation in a fixed cell, with its SCF unconverged, 2 runs (72 atoms, 20 k-points, spin-polarised, cell with vacuum): 2.4 to 5.1 h each on 16 vCPUs (AMD EPYC).", "r²SCAN relaxation in a fixed cell, out of memory (72 atoms, 20 k-points, spin-polarised, cell with vacuum): 2 s on 32 vCPUs (AMD EPYC).", "r²SCAN relaxation in a fixed cell (72 atoms, 20 k-points, spin-polarised, cell with vacuum, 5 steps): 36 min on 32 vCPUs (Intel Xeon).", "r²SCAN relaxation in a fixed cell, 4 runs (spin-polarised, cell with vacuum): from 7.1 min (48 atoms, 36 k-points, 4 steps) to 49 min (72 atoms, 25 k-points, 7 steps) on 16 vCPUs, summing to 95 min.", "r²SCAN single point, 6 runs (spin-polarised): from 16 min (24 atoms, 640 k-points) to 55 min (24 atoms, 672 k-points) on 16 vCPUs, summing to 2.9 h.", "r²SCAN single point (72 atoms, 49 k-points, spin-polarised, cell with vacuum): 55 min on 32 vCPUs (Intel Xeon).", "r²SCAN single point, with its SCF unconverged, 2 runs (48 atoms, 64 k-points, spin-polarised, cell with vacuum): 1.9 to 5.0 h each on 32 vCPUs (Intel Xeon).", "r²SCAN single point, out of memory (48 atoms, 64 k-points, spin-polarised, cell with vacuum): 2 s on 32 vCPUs (Intel Xeon).", "Together these used 459 vCPU-hours.", "These runs were for 6 cuts of its faces together."]}}